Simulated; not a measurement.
{"property": "energy of a planar fault", "host": "GaSb", "host_structure": "zinc-blende", "fault": "coherent twin boundary on (1 1 1)", "condition": "−2% of biaxial strain", "series": ["The coherent twin boundary on (1 1 1) in zinc-blende GaSb, by biaxial strain"], "definition": "The energy is the excess over the perfect crystal, for each unit of the fault's area. The twin is a rotated one, which keeps the crystal's polarity. The strain lies in the fault's plane, and the crystal is free along the normal.", "method": "r²SCAN, with plane waves and PAW, in a periodic cell of 40 atoms with no vacuum, and two boundaries in its 71 Å. The stacking defines the structure, so none was searched for. The atoms and the cell relaxed along the normal, keeping the threefold symmetry. The plane waves faded out smoothly about a cutoff of 360 eV, with Gaussian smearing of 0.01 eV, and energies are taken to zero width. It was relaxed on 6×6×1 k-points, and its energy is on 11×11×1. The DFT code's search for lower electronic states ran on each final structure, and included magnetic ones. HSE06, PBEsol and LDA repeated it as single points on r²SCAN's structures, at 300, 300 and 300 eV. The structures were scaled by 0.997 for PBEsol and 0.986 for LDA, which brings the pure host to that functional's own volume. HSE06 took the coarser mesh, and its energies add r²SCAN's change from that to the finer one. TASK gave band edges alone. There is no spin–orbit coupling, and no vibration or temperature. Neighbours are listed out to 3.24 Å, or to 1.22 times the nearest one's distance if that is more.", "known_errors": "Against measured intrinsic, I2 and single Shockley faults in 20 semiconductors, the median error was 10% (6 mJ/m²) in r²SCAN, 11% in HSE06, 18% in PBEsol and 29% in LDA. r²SCAN missed by a factor of 1.7 to 4.6 in ZnO, where it was low, and in GaN, InN, BeO, ZnS and ZnSe, where it was high. Other stackings' energies weren't checked. Cells half as long again moved 14 faults' energies by 1.2 mJ/m² (0.5%) on average, and at most by 9 (2.5%). The effect of strain or of carriers hasn't been checked against measurements.", "fault_energy_mJ_per_m2": {"r2SCAN": 16.6, "HSE06": 15.0, "PBEsol": 15.1, "LDA": 15.1}, "agreement": "The methods agree on the sign. They span 1.6, or 10% of their mean size.", "band_edges": {"about": "These are one-electron levels of the repeated cell, with no exciton. Each shift is from the perfect crystal's edge, aligned by the atoms' potentials midway between faults, and a narrowing over the gap means that the bands overlap. r²SCAN looked for the edges at the crystal's valleys and along lines of the plane's zone, and the other functionals took its best k-points, which are in the cell's first two reciprocal vectors. A share is a level's within 4 Å of a fault's middle, where 20% of the atoms lie. A level that the fault binds weakly or repels depends on the faults' spacing, and on the field that their steps of potential leave between them. A shift away from the gap comes from the repetition, and a lone fault has none. Against 12 measured falls of an exciton's energy at stacking faults, HSE06's narrowing had a median error of 23% (0.03 eV). It was within 15% for six of seven faults in 4H-SiC and 78% too large for the (4,1) fault, and 31 to 52% too small in GaN, ZnO and GaAs. Other boundaries' levels weren't checked. Cells half as long again moved five narrowings by 0.02 eV (14%) on average, and more than doubled 3C-SiC's, which is polar.", "HSE06": {"perfect_gap_eV": 0.901, "narrowing_eV": -0.008, "last_filled_level": {"shift_eV": 0.013, "share_near_a_fault": 0.28, "k_in_the_plane": [0.0, 0.0]}, "first_empty_level": {"shift_eV": 0.021, "share_near_a_fault": 0.18, "k_in_the_plane": [0.0, 0.0]}}, "r2SCAN": {"perfect_gap_eV": 0.543, "narrowing_eV": 0.003, "last_filled_level": {"shift_eV": 0.013, "share_near_a_fault": 0.28, "k_in_the_plane": [0.0, 0.0]}, "first_empty_level": {"shift_eV": 0.01, "share_near_a_fault": 0.18, "k_in_the_plane": [0.0, 0.0]}}, "TASK": {"perfect_gap_eV": 0.987, "narrowing_eV": 0.003, "last_filled_level": {"shift_eV": 0.011, "share_near_a_fault": 0.26, "k_in_the_plane": [0.0, 0.0]}, "first_empty_level": {"shift_eV": 0.008, "share_near_a_fault": 0.18, "k_in_the_plane": [0.0, 0.0]}}, "agreement_on_the_narrowing": "Every method is within 0.01 of zero."}, "rise_in_an_electron's_potential_energy_across_the_fault_towards_the_cation_face_eV": {"r2SCAN": -0.013, "HSE06": -0.012, "PBEsol": -0.014, "LDA": -0.015}, "at_the_fault_r2SCAN": {"energy_for_each_cell_of_the_plane_meV": 16.3, "area_of_that_cell_ang2": 15.64, "on_the_coarser_mesh_mJ_per_m2": 16.2, "expansion_along_the_normal_ang": 0.006, "layers_by_cubic_or_hexagonal_stacking": "ccccchccccccccchcccc", "nearest_inequivalent_atoms": [{"element": "Ga", "height_ang": -4.9, "stacking": "cubic", "neighbours_ang": "3 Sb at 2.621, 1 Sb at 2.649", "bader_charge_e": 0.38}, {"element": "Sb", "height_ang": -2.26, "stacking": "cubic", "neighbours_ang": "3 Ga at 2.622, 1 Ga at 2.649", "bader_charge_e": -0.38}, {"element": "Ga", "height_ang": -1.33, "stacking": "hexagonal", "neighbours_ang": "3 Sb at 2.622, 1 Sb at 2.664", "bader_charge_e": 0.38}, {"element": "Sb", "height_ang": 1.33, "stacking": "hexagonal", "neighbours_ang": "3 Ga at 2.622, 1 Ga at 2.664", "bader_charge_e": -0.38}, {"element": "Ga", "height_ang": 2.26, "stacking": "cubic", "neighbours_ang": "3 Sb at 2.622, 1 Sb at 2.647", "bader_charge_e": 0.38}, {"element": "Sb", "height_ang": 4.9, "stacking": "cubic", "neighbours_ang": "3 Ga at 2.621, 1 Ga at 2.647", "bader_charge_e": -0.38}]}, "perfect_crystal_r2SCAN": {"space_group": "F-43m (216)", "unstrained_cell_to_which_the_indices_refer": {"a_ang": 6.132, "b_ang": 6.132, "c_ang": 6.132, "alpha": 90.0, "beta": 90.0, "gamma": 90.0}, "bulk_modulus_at_fixed_shape_and_sites_GPa": 54, "unstrained_gap_eV": 0.42, "stress_xx_yy_zz_GPa_tension_positive": [-2.7, -2.7, 0.0], "atoms": [{"element": "Sb", "neighbours_ang": "3 Ga at 2.621, 1 Ga at 2.650", "bader_charge_e": -0.38}, {"element": "Ga", "neighbours_ang": "3 Sb at 2.621, 1 Sb at 2.650", "bader_charge_e": 0.38}]}, "structure_r2SCAN": {"space_group": "P6_3mc (186)", "cell_ang": [[4.25, 0.0, 0.0], [2.125, 3.68, 0.0], [0.0, 0.0, 71.463]], "atoms_ang": ["Ga 0.000 0.000 -0.006", "Sb 0.000 0.000 2.645", "Ga 4.250 2.454 3.566", "Sb 4.250 2.454 6.217", "Ga 2.125 1.227 7.138", "Sb 2.125 1.227 9.788", "Ga 0.000 0.000 10.710", "Sb 0.000 0.000 13.360", "Ga 4.250 2.454 14.282", "Sb 4.250 2.454 16.930", "Ga 2.125 1.227 17.854", "Sb 2.125 1.227 20.518", "Ga 4.250 2.454 21.442", "Sb 4.250 2.454 24.089", "Ga 0.000 0.000 25.010", "Sb 0.000 0.000 27.660", "Ga 2.125 1.227 28.582", "Sb 2.125 1.227 31.232", "Ga 4.250 2.454 32.153", "Sb 4.250 2.454 34.804", "Ga 0.000 0.000 35.725", "Sb 0.000 0.000 38.376", "Ga 2.125 1.227 39.297", "Sb 2.125 1.227 41.948", "Ga 4.250 2.454 42.869", "Sb 4.250 2.454 45.520", "Ga 0.000 0.000 46.441", "Sb 0.000 0.000 49.092", "Ga 2.125 1.227 50.013", "Sb 2.125 1.227 52.661", "Ga 4.250 2.454 53.586", "Sb 4.250 2.454 56.250", "Ga 2.125 1.227 57.173", "Sb 2.125 1.227 59.820", "Ga 0.000 0.000 60.741", "Sb 0.000 0.000 63.391", "Ga 4.250 2.454 64.313", "Sb 4.250 2.454 66.963", "Ga 2.125 1.227 67.885", "Sb 2.125 1.227 70.535"]}, "run_times": ["r²SCAN relaxation of the perfect crystal, in the DFT code (2 atoms): 9 s on 8 vCPUs (AMD EPYC).", "r²SCAN relaxation of a fault, with single points of it and of the perfect crystal, in the DFT code (40 atoms): 798 s on 16 vCPUs (AMD EPYC 9755).", "HSE06 single points on r²SCAN's structures, in the DFT code (40 atoms): 1,411 s on 16 vCPUs (AMD EPYC 9755).", "PBEsol search for the perfect crystal's volume, in the DFT code (2 atoms): 5 s on 8 vCPUs (AMD EPYC).", "PBEsol single points on r²SCAN's structures, in the DFT code (40 atoms): 199 s on 16 vCPUs (Intel Xeon).", "LDA search for the perfect crystal's volume, in the DFT code (2 atoms): 4 s on 8 vCPUs (AMD EPYC).", "LDA single points on r²SCAN's structures, in the DFT code (40 atoms): 224 s on 16 vCPUs (Intel Xeon).", "TASK single points on r²SCAN's structures, in the DFT code (40 atoms): 349 s on 16 vCPUs (Intel Xeon)."]}